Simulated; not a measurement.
{"material": "amorphous Ta₁O₁.₅₂N₀.₆₅ on monolayer WS₂", "family": "amorphous insulators on monolayer channels", "design": {"channel": "WS2", "host": "Ta", "guest": null, "share": 0.1, "nitrogen": 0.3}, "what": "one periodic stack of amorphous Ta₁O₁.₅₂N₀.₆₅ and monolayer WS₂, with two interfaces", "formula": "Ta35W12H8N23O57S24", "method": "A stack is periodic, with one perfect trigonal prismatic sheet of 12 formula units between the two faces of a film of the insulator. The film was melted and quenched alone by the learned potential PET-MAD, with every mass set to 25 u, and four hydrogens on each face, which extra anions balance (two H₂O in an oxide). Restraints kept it within 21 Å, the anions apart, and each hydrogen on an anion near its face. That potential, with D3's dispersion, laid the sheet on the film and set the stack's height. Then r²SCAN+rVV10 relaxed its atoms for up to about eight steps at Γ, and r²SCAN at one other k-point lined up the sheet and the film's middle by the potentials at their atoms. The insulator's edges are medians over 6 cells of the glass alone, which PET-MAD quenched and r²SCAN relaxed. They are from PBE0 with 1/ε∞ of exact exchange, in one snapshot of PET-MAD's zero-point and 300 K vibrations. The sheet is cut from the 2H crystal, as r²SCAN+rVV10 relaxes that. Its edges are the free sheet's in HSE06, each moved as spin–orbit coupling moves r²SCAN's. The code is our DFT code, but for the crystal, the spin–orbit shifts and the glass's ε∞, which are VASP's.", "check_against_measurements": {"summary": "This method failed its check, against 20 barriers for holes by photoemission on MoS₂ and WS₂ of one or more layers. A change of insulator was 1.31 eV off (root mean square), where 0.5 was allowed and predicting no change gives 1.28. The values were 1.0 eV off, and the worst, one each of TiO₂ and ZnO, 2.5 eV. Three changes of channel on silica were 0.95 eV off, against 0.57. Six conduction edges by internal photoemission were from 0.4 eV too low to 1.4 eV too high. These figures are from before hydrogen was tethered to the anions in the melt. The channel's gap, which the barrier for electrons subtracts, is unchecked, as are the density, the permittivity and the bonds.", "properties": {}}, "caveats": ["The barriers rest on the dipoles of the film's faces, which the potential and the assumed amount of hydrogen set, and the standard errors leave that out. The potential feels no long-range field, and nothing keeps a film unpolarised. So a stack's barriers are for the film's middle, between faces whose own can differ by 2 eV. An insulator that is grown on a sheet may meet it quite differently, and its screening of the sheet's gap isn't included.", "A stack has a gap if r²SCAN gives it over 0.3 eV at its one k-point. The others are averaged in, and the mean is unsound if they are the majority.", "By our own rule, a cell is partly crystallised if its cations' strongest Bragg peak is over half a perfect crystal's. Glassy ones have 0.15 to 0.4 of it, and some lie between.", "The hybrid's gaps of these glasses can miss those of real films by about 2 eV either way. Silica's is 9.9 eV against a measured 8.9 (Afanas'ev and Stesmans, 2000).", "The quick quench leaves defects in some films, such as molecules of water, or silicon with under four anions."], "this_stack": {"electron_barrier_ev": 0.686, "hole_barrier_ev": 1.039, "r2scan_gap_at_one_k_point_ev": 2.48}, "mean_of_all_stacks": {"electron_barrier_ev": 0.352, "hole_barrier_ev": 1.37, "percent_with_a_gap": 93.75}, "partly_crystallised": false, "strongest_bragg_peak_of_the_cations": 0.287, "closest_pair_across_without_hydrogen": {"atoms": "S–O", "angstrom": 2.81}, "hydrogens_on_no_anion": 0, "oxygens_with_two_or_more_hydrogens": 0, "quench_ps": 13.8, "structure_from_learned_potential": {"lattice_angstrom": [[10.97, 0.0, 0.0], [-5.485, 9.5, 0.0], [0.0, 0.0, 26.144]], "sites_fractional": [["W", 0.1635, 0.6551, 0.0552], ["S", 0.8315, 0.3226, 0.9943], ["S", 0.8317, 0.323, 0.113], ["W", 0.3318, 0.9903, 0.0552], ["S", 0.9989, 0.6564, 0.9945], ["S", 0.9969, 0.6562, 0.1143], ["W", 0.165, 0.1564, 0.0548], ["S", 0.8318, 0.8229, 0.9945], ["S", 0.8317, 0.8227, 0.1136], ["W", 0.3314, 0.4895, 0.0548], ["S", 0.9986, 0.156, 0.9947], ["S", 0.9974, 0.156, 0.1142], ["W", 0.4989, 0.8229, 0.055], ["S", 0.1653, 0.4901, 0.9949], ["S", 0.1641, 0.4892, 0.1144], ["W", 0.4986, 0.3232, 0.0549], ["S", 0.1662, 0.9903, 0.995], ["S", 0.1645, 0.9895, 0.1145], ["W", 0.665, 0.6561, 0.0543], ["S", 0.3317, 0.3229, 0.9951], ["S", 0.3318, 0.3231, 0.1146], ["W", 0.8316, 0.9894, 0.0542], ["S", 0.4982, 0.6565, 0.995], ["S", 0.4992, 0.6568, 0.1144], ["W", 0.6646, 0.1565, 0.0542], ["S", 0.3307, 0.8213, 0.9966], ["S", 0.3319, 0.8233, 0.1147], ["W", 0.8316, 0.4899, 0.054], ["S", 0.4979, 0.1567, 0.9952], ["S", 0.4993, 0.1569, 0.1146], ["W", 0.9986, 0.8229, 0.0543], ["S", 0.6642, 0.4893, 0.9945], ["S", 0.6658, 0.4905, 0.1142], ["W", 0.9986, 0.3231, 0.0542], ["S", 0.6644, 0.9893, 0.9947], ["S", 0.6655, 0.9908, 0.1139], ["O", 0.1595, 0.5074, 0.5946], ["N", 0.5498, 0.9971, 0.649], ["N", 0.8861, 0.6728, 0.7395], ["Ta", 0.1242, 0.3122, 0.2989], ["O", 0.1504, 0.2431, 0.451], ["N", 0.6004, 0.3719, 0.6574], ["O", 0.4569, 0.9874, 0.7593], ["Ta", 0.9628, 0.3925, 0.5924], ["N", 0.939, 0.5428, 0.6391], ["O", 0.0373, 0.1053, 0.8389], ["N", 0.4216, 0.6995, 0.6271], ["Ta", 0.1323, 0.5369, 0.3783], ["O", 0.4715, 0.7789, 0.7272], ["N", 0.504, 0.0343, 0.5381], ["O", 0.6621, 0.0609, 0.2942], ["N", 0.749, 0.8449, 0.754], ["Ta", 0.9744, 0.2363, 0.4656], ["Ta", 0.7873, 0.9406, 0.4293], ["O", 0.9135, 0.8672, 0.4428], ["Ta", 0.3714, 0.5956, 0.69], ["O", 0.0116, 0.4091, 0.3194], ["O", 0.4187, 0.2323, 0.5028], ["O", 0.031, 0.8698, 0.6541], ["O", 0.295, 0.107, 0.8201], ["Ta", 0.3289, 0.3354, 0.4854], ["O", 0.365, 0.4424, 0.6454], ["O", 0.263, 0.3432, 0.5521], ["N", 0.9564, 0.6598, 0.4577], ["N", 0.0025, 0.4301, 0.4323], ["N", 0.8648, 0.0505, 0.4948], ["Ta", 0.7522, 0.0827, 0.6519], ["O", 0.7912, 0.1872, 0.5861], ["Ta", 0.5835, 0.342, 0.373], ["Ta", 0.4049, 0.2844, 0.6616], ["O", 0.1873, 0.1841, 0.3206], ["Ta", 0.0924, 0.7519, 0.6314], ["O", 0.8717, 0.454, 0.5413], ["O", 0.7728, 0.2342, 0.4786], ["O", 0.7944, 0.9287, 0.2178], ["N", 0.2877, 0.8918, 0.6043], ["Ta", 0.7036, 0.767, 0.5981], ["O", 0.394, 0.3152, 0.412], ["O", 0.6818, 0.404, 0.4378], ["Ta", 0.6705, 0.6896, 0.3452], ["N", 0.4381, 0.1604, 0.3489], ["O", 0.2386, 0.4496, 0.3494], ["O", 0.8108, 0.9465, 0.6522], ["Ta", 0.7669, 0.9725, 0.2862], ["O", 0.5535, 0.6003, 0.5723], ["Ta", 0.3423, 0.0703, 0.5493], ["N", 0.2144, 0.3912, 0.2343], ["O", 0.5775, 0.1615, 0.8358], ["Ta", 0.8711, 0.8212, 0.704], ["O", 0.9138, 0.7917, 0.8405], ["Ta", 0.8869, 0.9331, 0.8143], ["O", 0.8785, 0.2864, 0.7967], ["Ta", 0.4636, 0.7104, 0.4543], ["O", 0.2088, 0.772, 0.6924], ["O", 0.3097, 0.6686, 0.4137], ["N", 0.612, 0.7212, 0.4092], ["O", 0.0281, 0.9912, 0.7532], ["Ta", 0.4441, 0.8672, 0.5856], ["O", 0.8007, 0.3843, 0.7298], ["O", 0.3744, 0.976, 0.8999], ["Ta", 0.9876, 0.3857, 0.7367], ["O", 0.1834, 0.5042, 0.7059], ["N", 0.9337, 0.1615, 0.2829], ["Ta", 0.0077, 0.7622, 0.3916], ["N", 0.8012, 0.3331, 0.233], ["O", 0.5891, 0.5605, 0.8411], ["O", 0.7286, 0.0741, 0.7267], ["Ta", 0.1621, 0.1855, 0.7796], ["Ta", 0.3693, 0.973, 0.8277], ["O", 0.3482, 0.0905, 0.6921], ["Ta", 0.6902, 0.062, 0.5171], ["N", 0.8293, 0.5016, 0.8375], ["O", 0.0472, 0.7313, 0.5596], ["Ta", 0.9839, 0.8121, 0.5094], ["O", 0.296, 0.3445, 0.8243], ["O", 0.4878, 0.5595, 0.7375], ["N", 0.3363, 0.1762, 0.6019], ["O", 0.0643, 0.2618, 0.7502], ["O", 0.1858, 0.8218, 0.8179], ["Ta", 0.7794, 0.5143, 0.6799], ["O", 0.5767, 0.4873, 0.3369], ["O", 0.6562, 0.9156, 0.5736], ["Ta", 0.8177, 0.2673, 0.2926], ["Ta", 0.3544, 0.5417, 0.5689], ["O", 0.5812, 0.3613, 0.7736], ["N", 0.1003, 0.683, 0.3582], ["Ta", 0.9735, 0.6632, 0.8037], ["N", 0.4169, 0.5337, 0.4885], ["O", 0.7335, 0.3349, 0.3429], ["O", 0.6188, 0.7583, 0.2892], ["O", 0.8782, 0.1291, 0.4021], ["O", 0.8485, 0.6963, 0.3489], ["N", 0.6055, 0.9145, 0.4633], ["O", 0.0521, 0.5569, 0.7731], ["O", 0.3225, 0.2817, 0.733], ["O", 0.4724, 0.8548, 0.831], ["O", 0.3846, 0.7201, 0.5297], ["O", 0.1584, 0.9569, 0.395], ["Ta", 0.3821, 0.9457, 0.691], ["N", 0.7447, 0.6763, 0.6571], ["Ta", 0.4705, 0.4382, 0.7893], ["O", 0.0136, 0.3242, 0.5311], ["Ta", 0.7252, 0.3224, 0.8043], ["O", 0.7349, 0.9589, 0.8348], ["Ta", 0.2758, 0.1456, 0.3739], ["Ta", 0.8575, 0.4509, 0.4698], ["O", 0.8134, 0.9119, 0.35], ["N", 0.8367, 0.7985, 0.5501], ["O", 0.922, 0.2877, 0.6642], ["Ta", 0.6217, 0.9156, 0.7703], ["O", 0.162, 0.9809, 0.514], ["H", 0.1723, 0.3546, 0.1993], ["H", 0.8653, 0.0008, 0.1964], ["H", 0.3119, 0.4765, 0.231], ["H", 0.7871, 0.3718, 0.2002], ["H", 0.5149, 0.8565, 0.8635], ["H", 0.3043, 0.9037, 0.9216], ["H", 0.681, 0.5721, 0.8497], ["H", 0.3216, 0.1689, 0.8495]]}, "structure_after_r2scan": {"lattice_angstrom": [[10.97, 0.0, 0.0], [-5.485, 9.5, 0.0], [0.0, 0.0, 26.144]], "sites_fractional": [["W", 0.136, 0.6133, 0.0508], ["S", 0.8034, 0.2807, 0.9899], ["S", 0.8043, 0.2806, 0.1098], ["W", 0.3044, 0.9486, 0.0509], ["S", 0.9707, 0.6143, 0.9902], ["S", 0.9697, 0.6142, 0.1105], ["W", 0.1375, 0.1142, 0.0502], ["S", 0.8039, 0.7808, 0.9899], ["S", 0.8041, 0.7811, 0.1102], ["W", 0.3039, 0.4477, 0.0503], ["S", 0.9706, 0.1138, 0.99], ["S", 0.9706, 0.1144, 0.1099], ["W", 0.4712, 0.7809, 0.0507], ["S", 0.1373, 0.448, 0.9901], ["S", 0.1362, 0.4465, 0.1102], ["W", 0.4711, 0.2819, 0.0511], ["S", 0.138, 0.9478, 0.9903], ["S", 0.1368, 0.9477, 0.1105], ["W", 0.6376, 0.6145, 0.0503], ["S", 0.3048, 0.2813, 0.9904], ["S", 0.3033, 0.281, 0.1105], ["W", 0.8035, 0.9472, 0.0501], ["S", 0.4708, 0.6144, 0.9904], ["S", 0.4708, 0.614, 0.1106], ["W", 0.6372, 0.1143, 0.0504], ["S", 0.3027, 0.7792, 0.9918], ["S", 0.3038, 0.7807, 0.1107], ["W", 0.8039, 0.4476, 0.0501], ["S", 0.4715, 0.1169, 0.9915], ["S", 0.4714, 0.1148, 0.1111], ["W", 0.9706, 0.7811, 0.0502], ["S", 0.6369, 0.4474, 0.9903], ["S", 0.6384, 0.4487, 0.1106], ["W", 0.9704, 0.2808, 0.0498], ["S", 0.6365, 0.9474, 0.9901], ["S", 0.6376, 0.9478, 0.1105], ["O", 0.1693, 0.5162, 0.5962], ["N", 0.5529, 0.0072, 0.6499], ["N", 0.8922, 0.6808, 0.7404], ["Ta", 0.142, 0.336, 0.3004], ["O", 0.1566, 0.2564, 0.4501], ["N", 0.6074, 0.3809, 0.6593], ["O", 0.4653, 0.9969, 0.7596], ["Ta", 0.9715, 0.4052, 0.5945], ["N", 0.9487, 0.5518, 0.6416], ["O", 0.0451, 0.116, 0.8409], ["N", 0.4379, 0.7111, 0.6279], ["Ta", 0.1378, 0.5526, 0.3804], ["O", 0.4789, 0.7865, 0.7285], ["N", 0.5077, 0.0412, 0.5395], ["O", 0.6802, 0.0814, 0.2921], ["N", 0.7601, 0.8581, 0.7553], ["Ta", 0.9812, 0.2513, 0.4663], ["Ta", 0.7908, 0.9523, 0.431], ["O", 0.9161, 0.8784, 0.4451], ["Ta", 0.3778, 0.6042, 0.6908], ["O", 0.0244, 0.4275, 0.3204], ["O", 0.4194, 0.2351, 0.5015], ["O", 0.0451, 0.8919, 0.6574], ["O", 0.3017, 0.1154, 0.8213], ["Ta", 0.3334, 0.3437, 0.4858], ["O", 0.3694, 0.4498, 0.6469], ["O", 0.269, 0.3514, 0.5523], ["N", 0.9635, 0.6754, 0.4613], ["N", 0.0068, 0.4426, 0.4336], ["N", 0.873, 0.0655, 0.4969], ["Ta", 0.7556, 0.0882, 0.6514], ["O", 0.7995, 0.2004, 0.5865], ["Ta", 0.5948, 0.3603, 0.3738], ["Ta", 0.4111, 0.2941, 0.6629], ["O", 0.2074, 0.2091, 0.3212], ["Ta", 0.0952, 0.7644, 0.6338], ["O", 0.879, 0.4667, 0.5437], ["O", 0.7784, 0.2467, 0.4803], ["O", 0.8189, 0.9501, 0.2189], ["N", 0.2908, 0.8979, 0.6054], ["Ta", 0.7011, 0.7732, 0.6013], ["O", 0.4059, 0.3335, 0.4126], ["O", 0.6917, 0.4192, 0.439], ["Ta", 0.6804, 0.7064, 0.3448], ["N", 0.4507, 0.1772, 0.3509], ["O", 0.2497, 0.4697, 0.3527], ["O", 0.8148, 0.9522, 0.6544], ["Ta", 0.7845, 0.9921, 0.2867], ["O", 0.5586, 0.6003, 0.575], ["Ta", 0.3475, 0.0799, 0.5496], ["N", 0.2353, 0.4187, 0.2363], ["O", 0.582, 0.1678, 0.836], ["Ta", 0.8808, 0.8323, 0.705], ["O", 0.9206, 0.8003, 0.8424], ["Ta", 0.8943, 0.9432, 0.8171], ["O", 0.8858, 0.2969, 0.7983], ["Ta", 0.4692, 0.7211, 0.4559], ["O", 0.2136, 0.7806, 0.6933], ["O", 0.3122, 0.6838, 0.4183], ["N", 0.6151, 0.7358, 0.4087], ["O", 0.0354, 0.9999, 0.7558], ["Ta", 0.4489, 0.878, 0.5867], ["O", 0.8062, 0.3918, 0.7308], ["O", 0.3767, 0.9655, 0.8994], ["Ta", 0.9935, 0.3947, 0.7374], ["O", 0.189, 0.5122, 0.7071], ["N", 0.9512, 0.1817, 0.2868], ["Ta", 0.0159, 0.7791, 0.3946], ["N", 0.8245, 0.3561, 0.2335], ["O", 0.595, 0.5752, 0.8416], ["O", 0.7347, 0.0839, 0.7263], ["Ta", 0.1686, 0.1956, 0.7812], ["Ta", 0.376, 0.981, 0.8276], ["O", 0.3518, 0.0996, 0.6929], ["Ta", 0.7015, 0.0774, 0.5194], ["N", 0.8356, 0.51, 0.8383], ["O", 0.0428, 0.7432, 0.5631], ["Ta", 0.9838, 0.8268, 0.5124], ["O", 0.3028, 0.3539, 0.8252], ["O", 0.4971, 0.5683, 0.7366], ["N", 0.3479, 0.1881, 0.6027], ["O", 0.0697, 0.27, 0.7509], ["O", 0.1927, 0.8321, 0.8158], ["Ta", 0.7858, 0.523, 0.6814], ["O", 0.5865, 0.5042, 0.337], ["O", 0.6665, 0.9332, 0.5783], ["Ta", 0.8304, 0.2872, 0.2937], ["Ta", 0.3644, 0.5508, 0.5694], ["O", 0.588, 0.3724, 0.7753], ["N", 0.1058, 0.6984, 0.3602], ["Ta", 0.98, 0.6723, 0.8046], ["N", 0.4238, 0.5429, 0.4891], ["O", 0.7455, 0.3562, 0.3424], ["O", 0.6347, 0.7785, 0.2885], ["O", 0.8764, 0.1413, 0.4043], ["O", 0.8568, 0.7111, 0.3519], ["N", 0.6136, 0.9239, 0.4675], ["O", 0.058, 0.5653, 0.7747], ["O", 0.3288, 0.2903, 0.7344], ["O", 0.4782, 0.8605, 0.8303], ["O", 0.3932, 0.7294, 0.5315], ["O", 0.1654, 0.9734, 0.3963], ["Ta", 0.3864, 0.9557, 0.6921], ["N", 0.7564, 0.6867, 0.6578], ["Ta", 0.4777, 0.4499, 0.7902], ["O", 0.0217, 0.3401, 0.5309], ["Ta", 0.7316, 0.3311, 0.8054], ["O", 0.7406, 0.9673, 0.8361], ["Ta", 0.2874, 0.1631, 0.3753], ["Ta", 0.866, 0.4675, 0.4722], ["O", 0.8217, 0.9271, 0.3519], ["N", 0.8329, 0.81, 0.5519], ["O", 0.9267, 0.2953, 0.6648], ["Ta", 0.6297, 0.9253, 0.7708], ["O", 0.1629, 0.9932, 0.5174], ["H", 0.1934, 0.3876, 0.201], ["H", 0.8846, 0.025, 0.1969], ["H", 0.3331, 0.5042, 0.234], ["H", 0.8176, 0.3979, 0.2002], ["H", 0.5212, 0.8644, 0.863], ["H", 0.3082, 0.8825, 0.9176], ["H", 0.6876, 0.5891, 0.8501], ["H", 0.3306, 0.1784, 0.8504]]}, "definitions": "The barrier for holes is the channel's valence edge less the insulator's, and that for electrons is the insulator's conduction edge less the channel's. By our own rule, the glass's valence edge passes over one filled level for every 20 anions, which in oxides usually puts it 0.2 to 0.7 eV under the highest, and with nitrogen can put it further. Its conduction edge passes over up to as many empty levels that are spread over fewer than ten atoms.", "run_times": ["r²SCAN and HSE06 on the channel in our DFT code, 2 runs (3 to 12 atoms): 22 to 28 s each on 16 vCPUs (AMD EPYC, Intel Xeon).", "melt, quench and vibrations of the glass with PET-MAD, 6 runs (98 atoms): 1,614 to 2,679 s each on 4 vCPUs (AMD EPYC).", "r²SCAN relaxation of the glass in our DFT code, 6 runs (98 atoms): 198 to 735 s each on 16 vCPUs (AMD EPYC, Intel Xeon).", "levels of the glass in our DFT code, once with HSE06 and twice with dielectric-dependent PBE0, 6 runs (98 atoms): 195 to 745 s each on 16 vCPUs (AMD EPYC, Intel Xeon).", "melt and quench of the film with PET-MAD, 16 runs (123 atoms): 758 to 1,588 s each on 4 vCPUs (AMD EPYC, Intel Xeon).", "relaxation of the sheet on the film with PET-MAD and D3, 16 runs (159 atoms): 394 to 850 s each on 4 vCPUs (AMD EPYC).", "r²SCAN+rVV10 relaxation of the stack in our DFT code, 16 runs (159 atoms): 65 to 142 s each on 16 vCPUs (AMD EPYC, Intel Xeon)."]}